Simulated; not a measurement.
{"formula": "Pd2HfGa", "space_group": "Fm-3m", "property": "relaxed structure and ground state", "method": {"name": "PBE+D3", "program": "dft", "in_general": "The crystal is relaxed with density functional theory in a plane-wave PAW code, using PBE+D3, with spin. That is PBE, a GGA functional, with the D3(BJ) correction for dispersion forces. DFT starts from a learned potential's guess (PET-MAD or PET-OMat) where that lies near the starting structure, and from the starting structure too where the guess goes far. A few collinear magnetic orders are tried wherever a moment survives, and the relaxation keeps the starting symmetry unless such an order lowers it. All this is at 0 K, for perfectly ordered crystals, without zero-point energy, spin–orbit coupling or a Hubbard U."}, "values": {"volume_Å3_per_atom": 16.06, "density_g_per_cm3": 11.92, "formation_energy_eV_per_atom": -0.739, "band_gap_eV": 0.0, "magnetic_order": "none"}, "structure": {"cell": {"a": 6.358}, "sites": [["Pd", "8c", 0.25, 0.25, 0.25], ["Hf", "4a", 0, 0, 0], ["Ga", "4b", 0.5, 0.5, 0.5]], "relaxed_in": "PBE+D3", "starting_structure": "a calculated one from the Alexandria database", "before_relaxation": {"space_group": "Fm-3m", "cell": {"a": 6.421}, "sites": [["Pd", "8c", 0.25, 0.25, 0.25], ["Hf", "4a", 0, 0, 0], ["Ga", "4b", 0.5, 0.5, 0.5]]}}, "notes_on_the_results": {"notes": ["Relaxed Pd₂HfGa: space group Fm-3m, 4 atoms in the primitive cell, 16.06 Å³ per atom, 11.92 g/cm³", "Neighbours: Pd has 4 Ga at 2.75 Å, 4 Hf at 2.75 Å and 6 Pd at 3.18 Å. Hf has 8 Pd at 2.75 Å and 6 Ga at 3.18 Å. Ga has 8 Pd at 2.75 Å and 6 Hf at 3.18 Å.", "Formation energy: −0.739 eV per atom, from fcc Pd (space group Fm-3m), hcp Hf (space group P6_3/mmc) and α-Ga (space group Cmce).", "Magnetism: no moments. No lower state came from starting with parallel spins.", "Band gap (PBE+D3): none, so it is a metal. The density of states at the Fermi level, averaged over about 0.1 eV, is 0.57 per eV per atom."]}, "run_times": {"this_calculation": ["The learned potential PET-MAD, first guess at the structure, which DFT may not use (4 atoms): 13 s on 4 vCPUs (Intel Xeon).", "PBE+D3 single point, 4 runs (4 atoms): from 4 s (8×8×8 k-mesh, spin-polarised, light settings) to 5 s (5×5×5 k-mesh, spin-polarised) on 4 vCPUs (Intel Xeon), summing to 17 s.", "PBE+D3 relaxation, 2 runs (4 atoms, 4 steps): 6 s (8×8×8 k-mesh) and 9 s (15×15×15 k-mesh) on 4 vCPUs (Intel Xeon).", "PBE+D3 single point with band energies (4 atoms, 9×9×9 k-mesh, bands at 132 k-points): 9 s on 4 vCPUs (Intel Xeon).", "s-dftd3, D3 dispersion energies at several volumes (4 atoms): 1 s on 4 vCPUs (Intel Xeon).", "Together these used 3.7 vCPU-minutes."]}}